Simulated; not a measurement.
{"formula": "Rb2ThO3", "space_group": "C2/m", "property": "refractive index and optical absorption", "method": {"name": "r²SCAN by independent particles, moved to HSE06's gap, without excitons, local fields, phonons or spin–orbit coupling", "program": "dft", "known_error": "In our tests on 54 crystals with direct gaps over 1.2 eV, it missed the refractive index measured below the gap by 3% on average, while Abbe numbers were about a quarter too high, and absorption near the edge was often only half the measured."}, "notes": ["The remaining notes are on the crystal's structure and ground state.", "The gap in r²SCAN is typically 20 to 30% too narrow, by our tests.", "With spin–orbit coupling a gap in r²SCAN is usually too narrow, so it needn't be nearer the real one than the gap without."], "caution": "Some of these results are doubtful; see the notes after them.", "values": {"refractive_index_at_long_wavelengths": 1.8, "electronic_permittivity": 3.24, "refractive_index_at_589_nm": 1.83, "refractive_index_at_589_nm_by_polarisation": {"perpendicular to the ab plane": 1.8, "along b": 1.84, "along a": 1.85}, "birefringence_at_long_wavelengths": 0.044, "birefringence_at_589_nm": 0.047, "abbe_number": 40, "onset_of_direct_absorption_at_1_per_μm_eV": 5.13, "onset_above_band_gap_eV": 0.3, "onset_of_direct_absorption_at_10_per_μm_eV": 5.85, "direct_absorption_at_589_nm_per_μm": 0, "efficiency_of_an_ideal_solar_cell_0.5_μm_thick_by_direct_absorption_percent": 0.0}, "structure": {"cell": {"a": 6.529, "b": 11.261, "c": 6.974, "beta": 108.59}, "sites": [["Rb", "2a", 0, 0, 0], ["Rb", "2d", 0, 0.5, 0.5], ["Rb", "4g", 0, 0.3444, 0], ["Th", "4h", 0, 0.1672, 0.5], ["O", "4i", 0.1706, 0, 0.6866], ["O", "8j", 0.2368, 0.1977, 0.3104]], "relaxed_in": "r²SCAN", "starting_structure": "a calculated one from the Alexandria database"}, "ground_state": {"method": "r²SCAN", "program": "dft", "energy_above_hull_meV_per_atom": 0, "magnetic_order": "none"}, "notes_on_the_results": {"notes": ["Every transition is moved up by 0.87 eV, which makes the least direct gap 4.88 eV, as in HSE06. The band gap in HSE06 is 4.83 eV, and without phonons nothing is absorbed between the two.", "The transition across r²SCAN's least direct gap, at Γ, is forbidden or nearly so: its Kane energy 2|p|²/m is under 0.01 eV. The first transition at that point whose mean Kane energy is 1 eV or more lies 0.76 eV higher.", "Some polarisation reaches 1 per μm at 5.00 eV, and at 5.18 eV all of them do, a spread of 0.18 eV. The first polarisation lies at 10° from c and the last along b, 90° apart.", "Up to 12 eV, the mean ε₂, smoothed by 0.1 eV, has peaks of 3.8 at 8.0 eV, 3.7 at 8.6 eV and 3.6 at 10.1 eV.", "Spin–orbit coupling, which is left out, narrows the least direct gap by 0.16 eV, and may move the onsets by as much.", "The onsets share the error of HSE06's gap. In our tests on crystals other than halides to which it gave 4 to 6 eV, HSE06 missed 14 measured band gaps by 0.4 eV on average, nearly always too narrow, and 28 edges of absorption by as much, either way."]}, "run_times": {"this_property": ["HSE06 single point with band energies (12 atoms, 3×3×3 k-mesh, bands at 7 k-points): 29 s on 16 vCPUs (Intel Xeon).", "r²SCAN single point with independent-particle optics (12 atoms, 84 k-points, 119 bands, k·p interpolation between the k-points): 1.8 min on 4 vCPUs (Intel Xeon).", "r²SCAN single point with independent-particle optics (12 atoms, 84 k-points, 1 k-point for the optics, 49 empty bands): 50 s on 4 vCPUs (Intel Xeon).", "Together these used 18 vCPU-minutes."]}}